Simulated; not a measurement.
{"formula": "CdIn4As4S", "space_group": "R3m", "property": "self-trapping of a carrier as a small polaron", "of": {"carrier": "hole"}, "method": {"name": "r²SCAN+rVV10 supercell at one k-point, searched from several distortions in PBEsol, with the carrier's self-interaction avoided by taking its energy from an orbital of the distorted, neutral cell and its forces from a run with a twentieth of it", "program": "VASP 6.6.1, with our DFT code for the permittivities", "known_error": "In 34 cases in oxides and halides, of which only three were free holes, it agreed with measurement on whether a carrier traps itself."}, "notes": ["Only a few of the crystal's bonds and sites were distorted, so a trap elsewhere isn't ruled out."], "caution": "The crystal's structure or ground state is in some doubt; see the notes after the results.", "values": {"trapping_energy_eV": 0.0}, "structure": {"cell": {"a": 4.275, "c": 52.262}, "sites": [["Cd", "3a", 0, 0, 0], ["In", "3a", 0, 0, 0.1996], ["In", "3a", 0, 0, 0.3983], ["In", "3a", 0, 0, 0.6003], ["In", "3a", 0, 0, 0.7988], ["As", "3a", 0, 0, 0.1489], ["As", "3a", 0, 0, 0.5496], ["As", "3a", 0, 0, 0.7481], ["As", "3a", 0, 0, 0.9504], ["S", "3a", 0, 0, 0.3504]], "relaxed_in": "r²SCAN+rVV10", "starting_structure": "a calculated one from the Materials Project"}, "ground_state": {"method": "r²SCAN+rVV10", "program": "our DFT code", "energy_above_hull_meV_per_atom": 13, "magnetic_order": "none"}, "notes_on_the_results": {"notes": ["The supercell has 70 atoms, and its images lie 11.3 Å apart. In that cell, at one mean-value k-point, away from Γ, VASP relaxed four starting distortions with PBEsol, in which none bound the hole, and then the likeliest of them with r²SCAN+rVV10. In r²SCAN+rVV10, at that k-point, the undistorted cell's highest filled orbital is 70% on As and 27% on In, counting only what lies within spheres about the atoms.", "No self-trapped hole was found. From the likeliest starting structure it spread too far to count as localised in both functionals, even when the forces that it exerts on the atoms were artificially increased. So the trapping energy is given as 0. A large polaron, wider than the cell, isn't ruled out.", "A starting distortion around a single atom was calculated for As, In and S, and for no other element. A lower state may have been missed, since the starting structures covered two of the four sites of As and one of the four sites of In.", "The remaining notes are on the crystal's structure and ground state.", "In r²SCAN+rVV10, a gap as narrow as this crystal's is often half the real one, or less."]}, "run_times": {"this_property": ["Our DFT code, r²SCAN single point, 2 runs (10 atoms): 8 s (49 k-points) and 16 s (169 k-points) on 4 vCPUs (AMD EPYC).", "Our DFT code, r²SCAN single point with band energies, 3 runs (10 atoms, 100 k-points): from 12 s (bands at 8 k-points) to 32 s (bands at 55 k-points) on 4 vCPUs (AMD EPYC), summing to 56 s.", "Our DFT code, r²SCAN DFPT permittivity and Born charges with their ground state (10 atoms, 25 k-points): 3.0 min on 4 vCPUs (AMD EPYC 9R45).", "Our DFT code, r²SCAN DFPT Γ-point phonons with their ground state (10 atoms, 25 k-points): 42 min on 4 vCPUs (Intel Xeon 6975P-C).", "pydefect, finite-size charge corrections: 3 s on 4 vCPUs (AMD EPYC)."]}}